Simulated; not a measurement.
{"formula": "Li7Nb12O24", "space_group": "P-1", "property": "band gap", "method": {"name": "HSE06, without phonons or spin–orbit coupling", "program": "dft", "known_error": "In our tests HSE06 and r²SCAN disagreed on which magnets are half-metals, as on Co₂MnSi and Co₂FeSi, and we have no test of one spin's gap against measurement."}, "notes": ["HSE06 exaggerates a metal's splitting of the spins, and can make a half-metal of one that really has no such gap, or no moments.", "The calculation keeps the crystal's symmetry, so it could miss a gap that needs orbitals or charges to order, or atoms to pair.", "Spin–orbit coupling, which is left out, can open a gap in a partly filled 4d or 5d shell.", "An atomic sphere holds only a third to three quarters of a 4d or 5d ion's spin.", "The remaining notes are on the crystal's structure and ground state.", "Without a U, r²SCAN can turn an insulating oxide or halide with moments into a metal.", "r²SCAN can give a metal moments that are too large, or that the real one lacks, and can choose the wrong order."], "caution": "Some of these results are doubtful; see the notes after them.", "structure": {"cell": {"a": 5.083, "b": 8.796, "c": 10.859, "alpha": 82.25, "beta": 76.83, "gamma": 90}, "sites": [["Li", "1a", 0, 0, 0], ["Li", "2i", 0.0011, 0.3344, 0.999], ["Li", "2i", 0.2593, 0.0833, 0.4998], ["Li", "2i", 0.2597, 0.4169, 0.4996], ["Nb", "2i", 0.0391, 0.13, 0.2532], ["Nb", "2i", 0.0383, 0.4526, 0.2533], ["Nb", "2i", 0.0446, 0.7908, 0.2528], ["Nb", "2i", 0.4546, 0.708, 0.7521], ["Nb", "2i", 0.4696, 0.0425, 0.7534], ["Nb", "2i", 0.4691, 0.3729, 0.7532], ["O", "2i", 0.142, 0.6009, 0.3717], ["O", "2i", 0.1417, 0.942, 0.3715], ["O", "2i", 0.1603, 0.2713, 0.3726], ["O", "2i", 0.2221, 0.1883, 0.8696], ["O", "2i", 0.2253, 0.5192, 0.87], ["O", "2i", 0.2251, 0.8578, 0.8699], ["O", "2i", 0.2479, 0.6437, 0.1354], ["O", "2i", 0.2473, 0.9778, 0.1354], ["O", "2i", 0.2555, 0.3109, 0.135], ["O", "2i", 0.3437, 0.2278, 0.6317], ["O", "2i", 0.3592, 0.5543, 0.6305], ["O", "2i", 0.3588, 0.9026, 0.6306]], "relaxed_in": "r²SCAN", "starting_structure": "a calculated one from the Materials Project"}, "values": {"band_gap_eV": 0.0, "gap_of_one_spin_eV": 0.71, "sizes_of_the_largest_moments_within_atomic_spheres_μB": {"Nb": 0.23}}, "ground_state": {"method": "r²SCAN", "program": "dft", "energy_above_hull_meV_per_atom": 75, "band_gap_eV": 0.0, "magnetic_order": "ferromagnetic", "kind_of_order_is_decided_in_this_method": false}, "notes_on_the_results": {"notes": ["It is a half-metal in HSE06: the minority spin has a gap of 0.71 eV, with the Fermi level about 0.4 eV above the gap's lower edge.", "In r²SCAN it isn't a half-metal.", "HSE06's run for the gap ends with other moments than the ground state's: the net moment per formula unit goes from 2.30 to 3.00 μB.", "The remaining notes are on the crystal's structure and ground state.", "The magnetic order is undecided, since the lowest states are too close to rank with confidence.", "The ground state's Fermi level lies about 1.4 eV below a gap of about 0.8 eV, with 5 holes between them for every 43 atoms."]}, "run_times": {"this_property": ["HSE06 single point with band energies, 2 runs (43 atoms, 36 k-points, bands at 9 k-points, spin-polarised): 28 to 35 min each on 32 vCPUs (AMD EPYC).", "PBEsol+U single point, 4 runs (43 atoms, 6 k-points, spin-polarised): 20 to 65 s each on 4 vCPUs, summing to 3.0 min.", "PBEsol+U single point, 2 runs (43 atoms, 6 k-points, spin-polarised): 7 to 12 s each on 16 vCPUs (AMD EPYC).", "PBEsol+U search for the lowest filling of the orbitals (43 atoms, 6 k-points, spin-polarised, light settings): 1.9 min on 4 vCPUs (AMD EPYC 9R45).", "Together these used 34 vCPU-hours."]}}